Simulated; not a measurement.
{"formula": "RbPd2F5", "space_group": "Imma", "property": "magnetic ordering temperature, exchange couplings and magnons", "method": {"name": "r²SCAN fit to collinear orders' energies, with a classical Monte Carlo", "program": "The DFT code and UppASD 6.0.2", "known_error": "On insulators in our tests, it came within a quarter of the measured ordering temperature for 8 of 17, and was mostly too high."}, "notes": ["The couplings are from the energies of collinear orders, with the relaxed crystal held. 15 runs were made, in cells of up to 32 atoms. The k-meshes have 36 to 72 points.", "The magnons are from linear spin-wave theory without anisotropy.", "The Curie–Weiss temperature is much rougher than an ordering temperature, and can have the wrong sign where couplings compete.", "A coupling's neighbours are the number of such pairs that an atom of its first site has, on average.", "With the same couplings, quantum spins S would have mean-field and Curie–Weiss temperatures (S + 1)/S times as large as these classical ones.", "An element's sites are numbered as they come in the structure.", "The remaining notes are on the crystal's structure and ground state.", "r²SCAN can choose the wrong magnetic order, or give one to a crystal that really has none."], "caution": "Some of these results are doubtful; see the notes after them.", "values": {"neel_temperature_K": 46, "mean_field_temperature_K": 94, "curie_weiss_temperature_K": -55, "model_keeps_the_order": true, "magnon_bandwidth_meV": 32, "fastest_magnon_speed_km_per_s": 13, "slowest_magnon_speed_km_per_s": 0.93, "mean_spins_with_what_they_induce_μB": {"Pd1": 2.0}, "chief_couplings": [{"pair": "Pd1–Pd1", "distance_Å": 3.87, "neighbours": 2, "spins": "opposed", "J_meV": -9.6}, {"pair": "Pd1–Pd1", "distance_Å": 6.18, "neighbours": 4, "spins": "opposed", "J_meV": 0.03}, {"pair": "Pd1–Pd1", "distance_Å": 6.31, "neighbours": 2, "spins": "parallel", "J_meV": -0.8}, {"pair": "Pd1–Pd1", "distance_Å": 7.3, "neighbours": 4, "spins": "parallel", "J_meV": 1.6}, {"pair": "Pd1–Pd1", "distance_Å": 7.4, "neighbours": 4, "spins": "opposed", "J_meV": -0.01}, {"pair": "Pd1–Pd1", "distance_Å": 7.75, "neighbours": 2, "spins": "parallel", "J_meV": 0.15}]}, "structure": {"cell": {"a": 6.306, "b": 7.747, "c": 10.636}, "sites": [["Rb", "4e", 0, 0.25, 0.6007], ["Pd", "4a", 0, 0, 0], ["Pd", "4c", 0.25, 0.25, 0.25], ["F", "4e", 0, 0.25, 0.9098], ["F", "16j", 0.2341, 0.0705, 0.381]], "relaxed_in": "r²SCAN", "starting_structure": "a calculated one from the Materials Project"}, "ground_state": {"method": "r²SCAN", "program": "dft", "energy_above_hull_meV_per_atom": 4, "magnetic_order": "antiferromagnetic"}, "notes_on_the_results": {"notes": ["They are fitted to E = −Σ J e·e over pairs of unit vectors, so a positive J favours parallel spins. There are 7 couplings, out to 7.7 Å, which take in those of longer bonds. Of the couplings, 1 is too small to tell from none, and taken as none. The fit misses the energies by 0.02 meV per spin, where those energies span 26 meV per spin.", "All of one atom's couplings add up to: Pd1 +24.2 meV. In such a sum each counts as positive where it favours this order. In the model, parallel spins lie 19 meV per spin above this order, with the structure held.", "In the model this order is stable against every small turn, so no spiral, canting or other order lies lower.", "In one direction its order has next to no stiffness, since its layers or chains are hardly coupled or since couplings cancel, and a lone layer or chain of such spins never quite orders. So the Monte Carlo's figure is only an estimate: the temperature at which the order spreads across the finite sample that was simulated, or across one of its layers. Whether and where the real crystal orders would depend on its anisotropy and on quantum fluctuations, which are left out.", "The remaining notes are on the crystal's structure and ground state.", "Without a U, the gap in r²SCAN of a compound with moments on an open d shell can be several times too narrow."]}, "run_times": {"this_property": ["r²SCAN single point, 14 runs (spin-polarised): from 11 s (16 atoms, 72 k-points) to 36 s (32 atoms, 48 k-points) on 16 vCPUs (AMD EPYC), summing to 5.2 min.", "r²SCAN single point (16 atoms, 72 k-points, spin-polarised): 17 s on 4 vCPUs (AMD EPYC).", "UppASD, classical Heisenberg Monte Carlo temperature scan with the model's ground state and spin waves (2 spins and 18 couplings per cell, supercells of some thousands of spins): 21 s on 16 vCPUs (AMD EPYC).", "Together these used 90 vCPU-minutes."]}}